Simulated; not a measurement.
{"formula": "Rh3PtGa", "space_group": "C2/c", "property": "Bader charges", "method": {"name": "r²SCAN, with Bader's analysis of the density", "program": "our DFT code", "known_error": "In our tests on over 100 crystals, our DFT code's and VASP's mean charges of an element differed by 0.01 e in the median, and by about 0.3 e at most, in perchlorates, where our DFT code's match a calculation with all the electrons."}, "notes": ["Sites are numbered by element in the order of the structure's list, and are given only where an element's atoms differ by 0.05 e or more.", "A Bader charge is not an oxidation state: in a salt it's usually smaller, and in an alloy it also counts how the atoms share the space.", "Our own script averages the atoms' charges, and gives any maximum of the density on a bond between two like atoms of a non-metal or metalloid to those atoms.", "Electrons between the atoms, as in an electride, count as an atom's unless the density has a maximum there.", "The values leave out spin–orbit coupling."], "values": {"mean_charges_e": {"Rh": -0.1, "Pt": -0.45, "Ga": 0.74}, "charges_of_unlike_sites_e": {"Rh1": -0.07, "Rh2": -0.12, "Rh3": -0.1}, "mean_basin_volumes_Å3": {"Rh": 14.4, "Pt": 16.4, "Ga": 10.8}}, "structure": {"cell": {"a": 4.645, "b": 13.614, "c": 4.68, "beta": 107.92}, "sites": [["Rh", "4e", 0, 0.0512, 0.25], ["Rh", "4e", 0, 0.2485, 0.25], ["Rh", "4e", 0, 0.4476, 0.25], ["Pt", "4e", 0, 0.8505, 0.25], ["Ga", "4e", 0, 0.6482, 0.25]], "relaxed_in": "r²SCAN", "starting_structure": "a calculated one from the Alexandria database"}, "ground_state": {"method": "r²SCAN", "program": "our DFT code", "energy_above_hull_meV_per_atom": 46, "magnetic_order": "none"}, "run_times": {"this_property": ["Our DFT code, r²SCAN single point with Bader charges (10 atoms, 675 k-points): 21 s on 16 vCPUs (Intel Xeon)."]}}